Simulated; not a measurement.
{"formula": "CaTi2SnO6", "space_group": "Amm2", "property": "lattice thermal conductivity", "of": {"temperature_K": 300}, "method": {"name": "the phonons' Boltzmann equation with three-phonon, four-phonon and isotope scattering, and wave-like tunnelling between branches, on forces from r²SCAN", "program": "The DFT code, phono3py 4.13 and FourPhonon 1.3, with our own scripts for the force constants", "known_error": "In our test of r²SCAN near 300 K on 44 crystals that are bonded in three dimensions, it lay typically 13% above single crystals' measured values and 50% above polycrystals', and one in ten was off by a factor of 2."}, "notes": ["The crystal is taken as perfectly ordered, and any mixing of its elements on one kind of site, as in a solid solution, would usually lower the conductivity, and greatly if their masses differ widely.", "The conductivity is a mean over directions, for the perfect lattice as it is at 0 K, whether or not that survives to this temperature.", "The force constants were fitted to the forces in 142 randomly displaced supercells, with Born charges found by perturbation theory with r²SCAN.", "The strongest bonds set the cubic forces' share, which says little of a loosely held atom.", "The carriers' medians are weighted by the heat that each mode carries, and that of the free path needn't be the product of the other two. These medians follow whichever modes still carry the heat, so more scattering can raise them.", "The carriers' speed along a direction is only its part that way, and the figures that name no direction are of the mean.", "Branches are counted from the lowest at each wavevector.", "The phonons' mesh has 910 wavevectors, and a listed mode's share of the heat is that of all its equivalent wavevectors together. The modes nearest Γ also stand for the longer waves that the mesh misses, so their shares, and those of the lowest frequencies, depend on the mesh.", "Tunnelling between branches is in the conductivity, and is left out of the shares of the heat and of the medians.", "An element's sites are numbered in the order in which the structure lists them.", "Wavevectors q are in the reciprocal axes of the conventional cell.", "The values leave out spin–orbit coupling.", "The remaining notes are on the crystal's structure and ground state.", "The gap in r²SCAN is typically 20 to 30% too narrow, by our tests."], "structure": {"cell": {"a": 3.711, "b": 7.502, "c": 9.218}, "sites": [["Ca", "2a", 0, 0, 0], ["Ti", "4e", 0.5, 0.2485, 0.281], ["Sn", "2a", 0, 0, 0.4975], ["O", "2b", 0.5, 0, 0.366], ["O", "2b", 0.5, 0, 0.8191], ["O", "4d", 0, 0.2383, 0.3482], ["O", "4e", 0.5, 0.1964, 0.0974]], "relaxed_in": "r²SCAN", "starting_structure": "a calculated one, made by putting other elements into a structure from the Materials Project or the Crystallography Open Database and relaxing it with the learned potential PET-OMat"}, "values": {"conductivity_W_per_m_K": 5.2, "conductivity_by_axis_W_per_m_K": {"a": 6.8, "b": 5.5, "c": 3.4}, "isotopically_pure_conductivity_W_per_m_K": 5.3, "conductivity_in_100_nm_grains_W_per_m_K": 3.9, "conductivity_by_axis_within_one_100_nm_grain_W_per_m_K": {"a": 5.4, "b": 4.0, "c": 2.4}, "frequency_below_which_heat_is_carried_in_100_nm_grains_cm-1": {"50%": 87, "90%": 395}, "percent_of_heat_by_the_lowest_three_branches_in_100_nm_grains": 60, "lattice_thermal_diffusivity_mm2_per_s": 2.1, "isochoric_heat_capacity_MJ_per_m3_K": 2.52, "heat_carriers": {"median_free_path_nm": 22, "median_speed_km_per_s": 2.9, "median_lifetime_ps": 7.8, "percent_of_heat_capacity_that_carries_half_the_heat": 1.2}, "heat_carriers_along_the_best_direction": {"median_speed_km_per_s": 2.5, "median_lifetime_ps": 5.6, "percent_of_heat_capacity_that_carries_half_the_heat": 1.3}, "heat_carriers_along_the_worst_direction": {"median_speed_km_per_s": 2.1, "median_lifetime_ps": 9.6, "percent_of_heat_capacity_that_carries_half_the_heat": 0.38}, "frequency_below_which_heat_is_carried_cm-1": {"50%": 69, "90%": 355}, "percent_of_heat_by_frequency_cm-1": {"0 to 50": 33, "50 to 100": 34, "100 to 150": 7, "150 to 200": 6, "200 to 250": 3, "250 to 300": 3, "300 to 350": 4, "350 to 400": 3, "400 to 450": 2, "450 to 500": 1, "over 500": 4}, "percent_of_heat_by_branch": {"1": 25, "2": 22, "3": 23, "4": 2, "5": 3, "6": 1, "7 to 30": 24}, "modes_that_carry_the_most_heat": [{"branch": 3, "at": "q = (0, 0, 1/5)", "equivalent_wavevectors": 2, "frequency_cm-1": 37, "speed_km_per_s": 4.9, "lifetime_ps": 44, "percent_of_heat": 3.2}, {"branch": 3, "at": "q = (0, 1/7, 0)", "equivalent_wavevectors": 2, "frequency_cm-1": 44, "speed_km_per_s": 6.4, "lifetime_ps": 30, "percent_of_heat": 3.1}, {"branch": 2, "at": "q = (0, 1/7, 0)", "equivalent_wavevectors": 2, "frequency_cm-1": 29, "speed_km_per_s": 4.4, "lifetime_ps": 47, "percent_of_heat": 2.2}, {"branch": 3, "at": "q = (1/13, 0, 0)", "equivalent_wavevectors": 2, "frequency_cm-1": 46, "speed_km_per_s": 6.2, "lifetime_ps": 20, "percent_of_heat": 2.2}, {"branch": 3, "at": "q = (1/13, 1/7, 0)", "equivalent_wavevectors": 4, "frequency_cm-1": 66, "speed_km_per_s": 6.1, "lifetime_ps": 12, "percent_of_heat": 2.1}, {"branch": 3, "at": "q = (0, 1/7, 1/5)", "equivalent_wavevectors": 4, "frequency_cm-1": 55, "speed_km_per_s": 5.3, "lifetime_ps": 15, "percent_of_heat": 2.0}, {"branch": 3, "at": "q = (1/13, 1/7, 1/5)", "equivalent_wavevectors": 8, "frequency_cm-1": 74, "speed_km_per_s": 5.1, "lifetime_ps": 8.9, "percent_of_heat": 2.0}, {"branch": 1, "at": "q = (0, 1/7, 1/5)", "equivalent_wavevectors": 4, "frequency_cm-1": 27, "speed_km_per_s": 2.9, "lifetime_ps": 48, "percent_of_heat": 1.9}], "heat_capacity_weighted_anharmonic_linewidth_percent_of_frequency": 2.5, "cubic_forces_at_classical_thermal_displacements_percent_of_harmonic": 15, "four_phonon_percent_of_heat_carrying_phonons_scattering": 5, "tunnelling_percent_of_conductivity": 9}, "ground_state": {"method": "r²SCAN", "program": "dft", "energy_above_hull_meV_per_atom": 39, "magnetic_order": "none"}, "notes_on_the_results": {"notes": ["The conductivity would be 5% higher without four-phonon scattering, and unchanged in the relaxation-time approximation.", "Our own correction for the longest sound waves, which phono3py's mesh samples poorly, gives 12% of the conductivity.", "The grains' walls are taken to scatter every phonon. The conductivity in grains includes 0.48 W/(m K) of tunnelling, which was calculated again with the walls' scattering added to the modes' widths. The values by axis within one grain include tunnelling.", "Tunnelling isn't calculated again for the mean values without four-phonon scattering and with one isotope of each element, but is held at 0.48 W/(m K).", "By the fitted force constants, the lowest optical mode at Γ is 108 cm⁻¹, with 35% of its kinetic energy on Sn, 34% on Ti, 21% on O (12% on O4) and 10% on Ca; and the lowest mode of the waves that double the cell, at the zone-boundary point q = (0, 0, 1), is 71 cm⁻¹, moving the atoms mostly along b, with 65% of its kinetic energy on Sn, 15% on Ti and 14% on O. A mode can be low because its atoms are heavy, so these shares needn't show which atom is held most loosely.", "A separate calculation of its harmonic spectrum, by frozen waves, found no imaginary mode at its own wavevectors."]}, "run_times": {"this_property": ["Drawing of randomly displaced supercells: 2 s on 4 vCPUs (AMD EPYC).", "r²SCAN single point, 98 runs: from 8 s (30 atoms, 18 k-points) to 2.3 min (50 atoms, 10 k-points) on 4 vCPUs, summing to 48 min.", "r²SCAN single point, 46 runs: from 4 s (40 atoms, 18 k-points) to 24 s (50 atoms, 12 k-points) on 16 vCPUs, summing to 7.5 min.", "r²SCAN single point, 2 runs (50 atoms, 18 k-points): 3 s each on one H100 GPU.", "r²SCAN DFPT permittivity and Born charges with their ground state (10 atoms, 120 k-points, further k-points of its own for the field's response): 40 s on 4 vCPUs (Intel Xeon Platinum 8124M).", "phono3py and FourPhonon, phonon Boltzmann transport with three-phonon scattering and randomly sampled four-phonon processes, after a fit of force constants to given forces (10 atoms, 910 three-phonon q-points): 4.0 min on 16 vCPUs (AMD EPYC).", "Together these used 6.3 vCPU-hours and 7 s of an H100."]}}